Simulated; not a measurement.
{"formula": "LaAgAu2", "space_group": "Fm-3m", "property": "relaxed structure and formation energy", "method": {"name": "r²SCAN", "program": "our DFT code", "known_error": "On alloys and other crystals with few anions or none in our tests, it missed measured formation enthalpies by 0.05 eV per atom and volumes by 1.5% on average. Its competing phases and elements may have used any of our builds. Put on one zero, their energies agreed within 0.13 meV per atom in nine of ten, but about one magnetic run in fifty ended in another state."}, "notes": ["A learned potential took the relaxation's first steps, and DFT finished it. No distortion of lower symmetry was looked for, except any that an order of spins or orbitals brings, so the crystal may be unstable against one.", "The values with spin–orbit coupling rest on a further run, with no atom moved. All the others leave it out. In our tests on six compounds, our DFT code and VASP differed by 0.01 eV per atom on average in the coupling's effect on the formation energy.", "The hull is built from a list of measured and predicted phases of these elements, in the same method. Most of those were relaxed by a learned potential and then loosely by DFT, which in a few left the potential's cell as it was.", "In our tests the cohesive energies of 22 transition metals missed by 0.4 eV per atom on average, and a compound carries its elements' errors in proportion.", "The states at the Fermi level are averaged over about 0.1 eV.", "The formation energy is relative to double hcp La, fcc Ag and fcc Au.", "The relaxed crystal is itself among the listed phases, one from the Materials Project."], "structure": {"cell": {"a": 7.126}, "sites": [["La", "4a", 0, 0, 0], ["Ag", "4b", 0.5, 0.5, 0.5], ["Au", "8c", 0.25, 0.25, 0.25]], "relaxed_in": "r²SCAN", "before_relaxation": {"source": "a calculated one from the Open Quantum Materials Database", "space_group": "Fm-3m", "cell": {"a": 7.156}, "sites": [["La", "4a", 0, 0, 0], ["Ag", "4b", 0.5, 0.5, 0.5], ["Au", "8c", 0.25, 0.25, 0.25]]}}, "values": {"formation_energy_eV_per_atom": -0.621, "energy_above_hull_meV_per_atom": 43, "cohesive_energy_eV_per_atom": 4.03, "band_gap_eV": 0.0, "states_at_fermi_level_per_eV_per_atom": 0.36, "unenhanced_sommerfeld_coefficient_mJ_per_K2_per_mol_of_atoms": 0.85, "density_g_per_cm3": 11.76, "volume_Å3_per_atom": 22.61, "magnetic_order": "none", "formation_energy_with_spin_orbit_eV_per_atom": -0.608, "band_gap_with_spin_orbit_eV": 0.0, "states_at_fermi_level_with_spin_orbit_per_eV_per_atom": 0.36, "dimensions_of_bonding": 3, "is_polar": false, "nearest_neighbours_Å": {"Ag–Au": 3.09, "La–Au": 3.09}, "neighbours": {"La": "8 Au at 3.09 Å and 6 Ag at 3.56 Å", "Ag": "8 Au at 3.09 Å and 6 La at 3.56 Å", "Au": "4 Ag at 3.09 Å, 4 La at 3.09 Å and 6 Au at 3.56 Å"}, "lowest_mixture_of_other_formulas": [{"formula": "LaAu2", "space_group": "P6/mmm", "share_of_atoms": 0.75, "formation_energy_eV_per_atom": -0.885, "structure_is_by_analogy": true}, {"formula": "Ag", "share_of_atoms": 0.25}], "energy_above_that_mixture_meV_per_atom": 43}, "notes_on_the_results": {"notes": ["Another structure of this formula, one from OQMD in space group Pmmn, lies 5 meV per atom below the crystal, which counts as a tie, and has nearly the same volume.", "No lower state came from starting with parallel or opposed spins."]}, "run_times": {"relaxation_and_ground_state": ["The learned potential PET-MAD, first guess at the structure, which DFT may not use (4 atoms): 11 s on 4 vCPUs (AMD EPYC).", "Our DFT code, r²SCAN single point, 9 runs: from 4 s (4 atoms, 432 k-points, light settings) to 16 s (8 atoms, 256 k-points, spin-polarised, light settings) on 4 vCPUs (AMD EPYC), summing to 73 s.", "Our DFT code, r²SCAN relaxation, 2 runs (4 atoms, 4 steps): 10 s (432 k-points) and 18 s (13×13×13 k-mesh) on 4 vCPUs (AMD EPYC).", "Our DFT code, r²SCAN single point with band energies (4 atoms, 8×8×8 k-mesh, bands at 96 k-points): 8 s on 4 vCPUs (AMD EPYC).", "Our DFT code, r²SCAN single point with density of states (4 atoms, 12×12×12 k-mesh): 11 s on 4 vCPUs (AMD EPYC).", "Our DFT code, r²SCAN+SOC single point with density of states (4 atoms, 12×12×12 k-mesh): 8 s on 16 vCPUs (AMD EPYC).", "Together these used 11 vCPU-minutes."]}}